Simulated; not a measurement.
{"formula": "BaSrNiF6", "space_group": "P-31c", "property": "band gap and magnetic moments under pressure", "method": {"name": "r²SCAN+U (U = 2.4 eV on Ni), from cells of slightly less and more volume with the shape and atoms relaxed, at 0 K", "program": "dft", "known_error": "In our tests of r²SCAN on nine mostly stiff crystals without moments, the gap's dE/d ln V was on average 1.0 eV from the measured one and its dE/dP 7 meV per GPa, though a soft crystal's error per GPa can be many times that, and those tests say nothing of a magnet's slopes."}, "notes": ["The remaining notes are on the crystal's structure and ground state.", "In our tests on five chlorides and bromides, the gap in r²SCAN with a U was up to 1.5 eV too narrow. We have tested no fluoride, whose gap may be several eV too narrow.", "r²SCAN+U can choose the wrong magnetic order, or give one to a crystal that really has none."], "caution": "Some of these results are doubtful; see the notes after them.", "values": {"gap_slope_with_pressure_meV_per_GPa": 13.7, "gap_slope_with_log_volume_eV": -0.71, "least_direct_gap_slope_with_log_volume_eV": -0.79, "log_moment_slope_with_log_volume": -0.01, "hydrostatic_bulk_modulus_GPa": 51.6}, "structure": {"cell": {"a": 5.859, "c": 10.74}, "sites": [["Ba", "2b", 0, 0, 0], ["Sr", "2c", "1/3", "2/3", 0.25], ["Ni", "2d", "2/3", "1/3", 0.25], ["F", "12i", 0.0487, 0.3826, 0.643]], "relaxed_in": "r²SCAN+U (U = 2.4 eV on Ni)", "starting_structure": "a calculated one from the Alexandria database"}, "ground_state": {"method": "r²SCAN+U", "program": "dft", "energy_above_hull_meV_per_atom": 110, "band_gap_eV": 5.5, "magnetic_order": "ferromagnetic", "kind_of_order_is_decided_in_this_method": false}, "notes_on_the_results": {"notes": ["With 2% less and more volume (steps of 0.02 in ln V), and the shape and atoms relaxed, in the same magnetic order, the pressure changes by +1.05 and −1.02 GPa, which is a bulk modulus of 51.6 GPa. Each 1% of volume changes a by 0.08% and c by 0.84%.", "The r²SCAN+U gap changes by +14 meV when squeezed and by −14 meV when stretched, so dE/d ln V is −0.71 eV and dE/dP is 13.7 meV per GPa.", "The least direct gap changes by +16 meV when squeezed and by −16 meV when stretched, so its dE/d ln V is −0.79 eV and its dE/dP is 15.3 meV per GPa.", "The integral of the spin density's size, which is 0.23 μB per atom, changes by +0.02% when squeezed and by −0.02% when stretched, so d ln m/d ln V is −0.01. The net moment doesn't change.", "A slope of under 1 eV in the volume is within the method's error, so even its sign is unsure.", "The remaining notes are on the crystal's structure and ground state.", "The magnetic order is undecided, since the lowest states are too close to rank with confidence."]}, "run_times": {"this_property": ["r²SCAN+U relaxation in a fixed cell, 7 runs (18 atoms, 150 k-points, spin-polarised): from 18 s (2 steps) to 27 s (4 steps) on 16 vCPUs (AMD EPYC), summing to 2.5 min.", "r²SCAN+U single point with band energies, 3 runs (18 atoms, 150 k-points, bands at 35 k-points, spin-polarised): 16 to 21 s each on 16 vCPUs (AMD EPYC), summing to 58 s.", "Together these used 55 vCPU-minutes."]}}